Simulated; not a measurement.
{"material": "amorphous SiO₂/largely crystalline HfO₂ with an oxide layer of 75% Al and 25% Ge", "family": "dipole layers between amorphous silica and largely crystalline hafnia", "design": {"dopant": "Ge", "codopant": "Al", "share": 75}, "added_cations_1e14_per_cm2": {"Al": 5.44, "Ge": 1.81}, "method": "Learned potentials made this structure. NEP89 quenched the two films, and PET-MAD relaxed them, and then, with every mass set to 25 u, melted the middle of the stack at 5000 K, held it at 3200 K for 4.5 ps, cooled it to 1400 K in 9 ps and then to 100 K, and relaxed it. r²SCAN at 500 eV (PAW, Γ point, dipole correction) then relaxed it for up to 12 steps, towards 0.12 eV/Å. Atoms tagged 0 stayed where the potentials put them, and those tagged 2 moved as one body. The undoped stacks' and crystalline oxides' values were calculated beforehand in the DFT code, with the same PAW files. A threshold shift is the vacuum step of a blank, which is the same stack with a layer of HfO₂, less this stack's.", "check_against_measurements": "This method missed its check: for six elements, differences between mean shifts were 0.32 V off, where 0.25 was allowed and predicting no change gives 0.44. That supports a large change's direction, and not its size. The other quantities are unchecked. Measured with Al alone, in other stacks: +40 mV for each 10¹⁴/cm² (Suarez-Segovia et al., IEEE Electron Device Letters), and +0.12 V for 0.56 nm of its oxide (Zheng et al., IEEE Transactions on Electron Devices, 2022). No measured shift was compared for Ge.", "limits": "There is no silicon channel, gate metal or fixed charge, and the layer was put at the interface by hand. The potentials have no explicit long-range electrostatics. PET-MAD's energies favour large dipoles more than r²SCAN's do, so it probably exaggerates differences between layers. The slab's free faces can set its gap. The melt's height is fixed by an assumed volume for each oxide, which the added thickness mostly repeats.", "note": "This is one small glass. Its step scatters from glass to glass by 0.6 to 1.2 V, depending on the layer, so only the mean of many is a prediction. A state's shares are as the DFT code divides it among the atoms, and another division would give other shares.", "zero_of_the_shifts": "The blank only adds HfO₂ to HfO₂, which should shift nothing, yet its vacuum step lies 0.26 ± 0.05 V from that of the stack with no layer, for an unknown cause. So the zero of these shifts is unsure by about that much, and those from the blank were mostly more negative than the measured ones.", "threshold_shift_of_all_cells_V": {"mean": 0.224, "standard_error": 0.083, "cells": 125, "mean_from_the_stack_with_no_layer": 0.476}, "r2SCAN": {"vacuum_step_hafnia_less_silica_eV": -2.402, "slab_gap_eV": 3.552, "highest_filled_state_shares": {"O": 0.95, "Si": 0.03, "Hf": 0.0, "Al": 0.01, "Ge": 0.0}, "lowest_empty_state_shares": {"O": 0.39, "Si": 0.0, "Hf": 0.61, "Al": 0.0, "Ge": 0.0}, "threshold_shift_V": 0.818, "largest_force_left_eV_per_angstrom": 0.071, "dopants": {"Al": {"effective_coordination_number": 3.9, "oxygen_bond_angstrom": 1.767, "share_of_its_oxygens_on_Si": 0.56, "share_of_its_oxygens_on_Hf": 0.39}, "Ge": {"effective_coordination_number": 3.88, "oxygen_bond_angstrom": 1.757, "share_of_its_oxygens_on_Si": 0.5, "share_of_its_oxygens_on_Hf": 0.38}}, "Si_O_Si_bridges": 40, "oxygens_on_one_Si": 16, "O_O_bonds": 0}, "structure_from_the_learned_potentials": {"cell_angstrom": [10.5, 10.5, 29.0], "elements": "O O Si O O O O Si O O O Si O O O Si O Si Si O O O O O O O Si O Si Si O O O Si O O Si O Si O Si O O O O Si O O Si O Si O O O O Si O O Si O O Si Si O O Si Si O Si Si O O O Hf O Hf O Hf Hf Hf Hf Hf O O O O O Hf O O O O O O O Hf O Hf O Hf O Hf O O Hf O Hf O Hf O O O Hf O O O O Hf O O O O O Hf O Hf Hf O O O Hf O Hf O O O O Hf O Hf O O O O O O O O O Al Al Al Ge O O O O O Ge Al O Al O Al O", "tags": "011101100111100111110100110110010101000001100110000011000111101100001101111222121222221211121211222122211122121111222122121211211211111122222121111111111111111111111", "positions_angstrom": [[8.967, 6.445, 8.445], [7.968, 9.347, 15.62], [9.541, 2.571, 15.965], [5.098, 6.87, 9.843], [9.405, 0.626, 8.331], [10.241, 3.869, 12.85], [9.255, 4.655, 10.515], [9.169, 3.607, 6.576], [5.308, 5.463, 5.617], [3.538, 10.051, 12.715], [8.175, 8.002, 13.152], [7.52, 6.98, 12.101], [3.416, 7.544, 11.692], [7.286, 8.563, 8.209], [1.901, 3.538, 7.858], [8.864, 4.24, 12.025], [7.127, 0.212, 9.319], [2.056, 4.356, 9.28], [8.706, 0.029, 9.639], [2.69, 9.89, 10.061], [4.008, 9.13, 7.698], [3.649, 4.714, 9.412], [6.119, 5.39, 8.05], [0.86, 5.498, 9.118], [5.377, 9.241, 10.725], [7.634, 0.562, 13.51], [3.455, 10.267, 8.693], [7.94, 2.928, 12.218], [2.248, 10.15, 11.6], [6.698, 5.622, 6.498], [3.082, 10.198, 5.536], [8.843, 0.724, 11.104], [2.336, 0.606, 7.869], [8.013, 0.416, 15.064], [7.866, 4.524, 6.151], [8.022, 5.497, 12.592], [9.377, 0.523, 6.704], [7.292, 7.122, 6.142], [1.704, 3.716, 6.255], [3.676, 7.601, 5.402], [1.979, 0.696, 6.274], [1.098, 9.088, 11.859], [5.918, 7.129, 12.282], [3.804, 6.419, 7.582], [4.608, 0.813, 9.216], [3.036, 0.913, 13.475], [6.175, 1.168, 11.456], [8.884, 2.026, 6.252], [8.414, 7.812, 9.119], [9.402, 3.874, 8.161], [4.685, 5.792, 8.773], [0.396, 0.261, 6.127], [1.766, 3.631, 10.732], [2.355, 4.172, 13.767], [2.661, 4.949, 5.692], [9.754, 5.168, 9.066], [0.123, 4.007, 5.894], [0.478, 3.298, 16.059], [7.668, 1.344, 12.08], [4.107, 2.064, 13.777], [7.84, 7.25, 10.544], [7.172, 8.71, 6.575], [0.824, 7.192, 15.23], [1.927, 1.176, 12.25], [8.358, 9.813, 6.206], [4.127, 9.036, 6.081], [3.829, 6.07, 5.999], [2.122, 2.226, 5.699], [4.89, 7.746, 11.186], [5.778, 0.216, 10.199], [5.762, 9.239, 5.909], [9.352, 9.024, 9.617], [5.937, 4.466, 17.56], [7.068, 2.718, 17.466], [2.036, 2.168, 18.04], [3.887, 9.487, 22.063], [0.386, 5.606, 23.543], [2.134, 1.65, 23.166], [4.04, 8.356, 18.125], [7.383, 4.243, 22.073], [5.708, 5.739, 19.393], [2.136, 6.903, 23.171], [9.126, 5.653, 21.591], [7.388, 8.051, 23.598], [9.123, 0.402, 21.58], [0.385, 8.049, 23.594], [3.802, 9.747, 19.776], [0.385, 4.24, 22.068], [7.444, 9.802, 19.917], [3.646, 8.849, 16.199], [3.816, 1.775, 19.757], [5.638, 8.372, 21.782], [5.301, 6.871, 17.479], [2.134, 5.652, 21.588], [0.311, 7.082, 19.764], [0.344, 8.559, 18.309], [7.383, 2.798, 23.596], [7.385, 9.489, 22.063], [9.132, 3.126, 21.779], [9.056, 5.988, 19.487], [9.134, 8.373, 21.779], [0.384, 9.488, 22.065], [7.38, 0.356, 23.537], [0.269, 4.57, 19.995], [7.554, 8.73, 18.146], [0.423, 9.807, 19.941], [9.131, 1.652, 23.165], [5.633, 3.126, 21.782], [2.079, 0.71, 19.484], [5.636, 5.655, 21.589], [0.275, 1.866, 19.739], [5.23, 4.881, 14.798], [0.434, 3.42, 18.376], [5.256, 1.92, 17.776], [3.887, 0.353, 23.536], [2.137, 3.123, 21.776], [0.385, 2.796, 23.589], [9.087, 0.767, 19.519], [5.632, 0.403, 21.578], [3.886, 8.047, 23.593], [7.424, 4.626, 19.911], [2.135, 8.373, 21.779], [9.447, 4.922, 17.791], [5.637, 6.902, 23.176], [1.819, 10.131, 17.739], [3.719, 3.23, 18.153], [5.633, 1.649, 23.166], [1.702, 7.681, 14.039], [4.077, 4.436, 19.8], [0.377, 0.355, 23.536], [5.49, 0.614, 19.43], [7.312, 1.772, 19.258], [2.153, 6.085, 19.547], [2.143, 7.578, 18.172], [9.71, 6.758, 15.136], [9.259, 2.237, 17.6], [7.382, 5.606, 23.553], [9.134, 6.903, 23.175], [3.882, 2.795, 23.595], [3.885, 4.239, 22.07], [2.132, 0.4, 21.583], [2.079, 4.663, 18.162], [3.885, 5.605, 23.545], [4.038, 6.972, 19.713], [7.125, 1.329, 16.064], [7.394, 6.463, 15.834], [0.724, 8.606, 16.128], [1.047, 6.065, 11.945], [9.172, 7.439, 17.825], [5.794, 5.708, 16.184], [1.82, 4.297, 15.515], [1.813, 7.566, 12.308], [2.191, 9.724, 16.005], [7.259, 7.147, 19.408], [9.494, 1.191, 15.154], [9.184, 9.959, 18.032], [5.723, 9.628, 18.012], [8.42, 3.772, 15.745], [1.316, 4.411, 12.258], [4.081, 3.65, 14.459], [1.387, 5.892, 15.944], [8.214, 7.777, 14.827], [3.328, 3.594, 16.097], [8.89, 5.503, 16.201], [2.225, 0.542, 14.897]]}, "structure_after_r2SCAN": {"cell_angstrom": [10.5, 10.5, 29.0], "elements": "O O Si O O O O Si O O O Si O O O Si O Si Si O O O O O O O Si O Si Si O O O Si O O Si O Si O Si O O O O Si O O Si O Si O O O O Si O O Si O O Si Si O O Si Si O Si Si O O O Hf O Hf O Hf Hf Hf Hf Hf O O O O O Hf O O O O O O O Hf O Hf O Hf O Hf O O Hf O Hf O Hf O O O Hf O O O O Hf O O O O O Hf O Hf Hf O O O Hf O Hf O O O O Hf O Hf O O O O O O O O O Al Al Al Ge O O O O O Ge Al O Al O Al O", "tags": "011101100111100111110100110110010101000001100110000011000111101100001101111222121222221211121211222122211122121111222122121211211211111122222121111111111111111111111", "positions_angstrom": [[8.967, 6.445, 8.445], [7.953, 9.481, 15.572], [9.564, 2.727, 15.815], [5.081, 6.901, 9.819], [9.405, 0.626, 8.331], [10.228, 3.975, 12.862], [9.244, 4.682, 10.519], [9.169, 3.607, 6.576], [5.308, 5.463, 5.617], [3.489, 10.174, 12.686], [8.105, 8.128, 13.056], [7.478, 7.023, 12.072], [3.382, 7.598, 11.642], [7.286, 8.563, 8.209], [1.901, 3.538, 7.858], [8.845, 4.306, 12.03], [7.126, 0.199, 9.321], [2.058, 4.367, 9.262], [8.704, 0.031, 9.632], [2.694, 9.87, 10.048], [4.008, 9.13, 7.698], [3.648, 4.722, 9.422], [6.119, 5.39, 8.05], [0.86, 5.498, 9.118], [5.381, 9.271, 10.757], [7.637, 0.622, 13.453], [3.455, 10.267, 8.693], [7.935, 2.986, 12.214], [2.218, 10.224, 11.55], [6.698, 5.622, 6.498], [3.082, 10.198, 5.536], [8.848, 0.78, 11.073], [2.336, 0.606, 7.869], [8.03, 0.549, 14.995], [7.866, 4.524, 6.151], [8.018, 5.567, 12.613], [9.377, 0.523, 6.704], [7.292, 7.122, 6.142], [1.704, 3.716, 6.255], [3.676, 7.601, 5.402], [1.979, 0.696, 6.274], [1.051, 9.186, 11.825], [5.875, 7.125, 12.261], [3.804, 6.419, 7.582], [4.608, 0.813, 9.216], [2.989, 1.095, 13.328], [6.176, 1.227, 11.418], [8.884, 2.026, 6.252], [8.414, 7.812, 9.119], [9.402, 3.874, 8.161], [4.685, 5.792, 8.773], [0.396, 0.261, 6.127], [1.746, 3.679, 10.728], [2.342, 4.373, 13.648], [2.661, 4.949, 5.692], [9.754, 5.168, 9.066], [0.123, 4.007, 5.894], [0.478, 3.492, 15.904], [7.669, 1.406, 12.025], [4.062, 2.245, 13.614], [7.804, 7.242, 10.52], [7.172, 8.71, 6.575], [0.814, 7.369, 15.11], [1.9, 1.283, 12.082], [8.358, 9.813, 6.206], [4.127, 9.036, 6.081], [3.829, 6.07, 5.999], [2.122, 2.226, 5.699], [4.868, 7.771, 11.159], [5.778, 0.232, 10.195], [5.762, 9.239, 5.909], [9.343, 9.023, 9.641], [5.918, 4.702, 17.395], [7.057, 2.957, 17.277], [2.038, 2.459, 17.872], [3.88, 9.821, 21.864], [0.379, 5.94, 23.344], [2.127, 1.985, 22.967], [4.061, 8.623, 17.904], [7.376, 4.577, 21.874], [5.699, 6.028, 19.188], [2.129, 7.237, 22.972], [9.118, 5.988, 21.392], [7.38, 8.385, 23.398], [9.116, 0.737, 21.38], [0.378, 8.383, 23.394], [3.778, 10.047, 19.553], [0.378, 4.574, 21.869], [7.447, 10.11, 19.714], [3.601, 9.191, 16.028], [3.823, 2.067, 19.577], [5.631, 8.707, 21.583], [5.22, 7.084, 17.231], [2.127, 5.986, 21.388], [0.311, 7.38, 19.585], [0.334, 8.849, 18.14], [7.376, 3.132, 23.396], [7.378, 9.823, 21.864], [9.125, 3.461, 21.58], [9.043, 6.287, 19.272], [9.127, 8.707, 21.58], [0.377, 9.822, 21.865], [7.372, 0.69, 23.338], [0.246, 4.885, 19.797], [7.575, 9.041, 17.927], [0.413, 10.12, 19.759], [9.124, 1.986, 22.966], [5.626, 3.46, 21.582], [2.07, 1.004, 19.284], [5.629, 5.989, 21.39], [0.276, 2.176, 19.576], [5.231, 5.042, 14.616], [0.432, 3.704, 18.21], [5.246, 2.165, 17.578], [3.88, 0.687, 23.337], [2.13, 3.458, 21.577], [0.378, 3.13, 23.389], [9.091, 1.073, 19.317], [5.625, 0.738, 21.378], [3.878, 8.382, 23.394], [7.418, 4.941, 19.73], [2.128, 8.708, 21.58], [9.404, 5.168, 17.588], [5.63, 7.236, 22.976], [1.704, 10.452, 17.529], [3.73, 3.502, 17.997], [5.626, 1.983, 22.967], [1.748, 7.77, 13.938], [4.072, 4.739, 19.631], [0.37, 0.69, 23.337], [5.483, 0.889, 19.225], [7.297, 2.07, 19.078], [2.157, 6.396, 19.348], [2.145, 7.89, 17.989], [9.702, 6.934, 14.993], [9.264, 2.478, 17.456], [7.375, 5.94, 23.354], [9.127, 7.238, 22.976], [3.875, 3.13, 23.396], [3.878, 4.574, 21.871], [2.125, 0.735, 21.384], [2.091, 4.934, 18.009], [3.878, 5.94, 23.346], [4.046, 7.28, 19.521], [7.148, 1.468, 15.98], [7.39, 6.604, 15.681], [0.688, 8.824, 15.942], [0.946, 6.18, 11.859], [9.175, 7.736, 17.68], [5.764, 5.899, 15.99], [1.818, 4.504, 15.38], [1.771, 7.651, 12.21], [2.11, 9.995, 15.831], [7.217, 7.439, 19.162], [9.516, 1.306, 15.075], [9.198, 10.265, 17.838], [5.723, 9.882, 17.822], [8.419, 3.898, 15.548], [1.262, 4.538, 12.179], [4.057, 3.836, 14.284], [1.34, 6.073, 15.86], [8.202, 7.932, 14.724], [3.334, 3.822, 15.941], [8.873, 5.618, 15.96], [2.116, 0.813, 14.731]]}, "run_times": ["melt and quench of 2 cells with the learned potential PET-MAD, 64 runs (165 atoms): 2,256 to 6,742 s each on 4 vCPUs (AMD EPYC, Intel Xeon).", "r²SCAN relaxation, 128 runs (165 atoms): 96 to 715 s each on 16 vCPUs (AMD EPYC, Intel Xeon).", "HSE06 single point, 4 runs (165 atoms): 383 to 537 s each on 16 vCPUs (AMD EPYC)."]}